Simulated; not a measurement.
{"formula": "Ti2V", "space_group": "P2_1/m", "property": "relaxed structure and formation energy", "method": {"name": "r²SCAN", "program": "dft", "known_error": "On magnetic metals in our tests, it missed measured formation enthalpies by 0.08 eV per atom and volumes by 2% on average. Its competing phases and elements may have used any of our builds. Put on one zero, their energies agreed within 0.13 meV per atom in nine of ten, but about one magnetic run in fifty ended in another state."}, "notes": ["DFT took every step of the relaxation. No distortion of lower symmetry was looked for, except any that an order of spins or orbitals brings, so the crystal may be unstable against one.", "The hull is built from a list of measured and predicted phases of these elements, in the same method. Most of those were relaxed by a learned potential and then loosely by DFT, which in a few left the potential's cell as it was.", "In our tests the cohesive energies of 22 transition metals missed by 0.4 eV per atom on average, and a compound carries its elements' errors in proportion.", "The states at the Fermi level are averaged over about 0.1 eV.", "A label such as Ti1 counts that element's sites, in the structure's order.", "The formation energy is relative to ω-Ti (lower in r²SCAN than its usual form) and bcc V.", "Our list of phases has no other structure of this formula, so none was compared.", "A non-collinear magnetic order, of which none was calculated, may be lower.", "r²SCAN can give a metal moments that are too large, or that the real one lacks, and can choose the wrong order.", "r²SCAN's large moments on V made several metals' volumes over 5% too large in our tests."], "caution": "Some of these results are doubtful; see the notes after them.", "values": {"formation_energy_eV_per_atom": 0.046, "energy_above_hull_meV_per_atom": 55, "cohesive_energy_eV_per_atom": 4.63, "band_gap_eV": 0.0, "states_at_fermi_level_per_eV_per_atom": 1.13, "unenhanced_sommerfeld_coefficient_mJ_per_K2_per_mol_of_atoms": 2.66, "density_g_per_cm3": 4.95, "volume_Å3_per_atom": 16.39, "magnetic_order": "antiferromagnetic", "kind_of_order_is_decided_in_this_method": false, "net_moment_μB_per_formula_unit": 0.0, "dimensions_of_bonding": 3, "is_polar": false, "nearest_neighbours_Å": {"Ti–V": 2.65}, "neighbours": {"Ti1": "6 V at 2.65 to 3.27 Å and 8 Ti at 2.82 to 3.32 Å", "Ti2": "4 V (1 at 2.72, 2 at 2.76 and 1 at 3.24 Å) and 8 Ti at 2.75 to 3.10 Å", "V": "10 Ti at 2.65 to 3.27 Å and 2 V at 2.89 Å"}, "lowest_mixture_of_other_formulas": [{"formula": "TiV2", "space_group": "I4/mmm", "share_of_atoms": 0.5, "formation_energy_eV_per_atom": -0.016, "structure_is_from": "Alexandria"}, {"formula": "Ti", "share_of_atoms": 0.5}], "energy_above_that_mixture_meV_per_atom": 55, "lower_form_from_a_second_start": {"space_group": "P-3m1", "cell": {"a": 4.491, "c": 2.847}, "sites": [["Ti", "2d", "1/3", "2/3", 0.3056], ["V", "1a", 0, 0, 0]]}}, "structure": {"cell": {"a": 2.89, "b": 4.396, "c": 7.741, "beta": 90.68}, "sites": [["Ti", "2e", 0.1671, 0.25, 0.1004], ["Ti", "2e", 0.7786, 0.25, 0.4323], ["V", "2e", 0.473, 0.25, 0.7633]], "relaxed_in": "r²SCAN", "before_relaxation": {"source": "a calculated one from the Open Quantum Materials Database", "space_group": "P-3m1", "cell": {"a": 4.743, "c": 2.36}, "sites": [["Ti", "2d", "1/3", "2/3", 0.3316], ["V", "1a", 0, 0, 0]]}}, "notes_on_the_results": {"notes": ["The crystal's relaxation began in space group P-3m1 with 3 atoms in the primitive cell, and didn't keep that symmetry.", "Started from a learned potential's guess instead, DFT relaxes the crystal into another form, with space group P-3m1 and 16.57 Å³ per atom, which is 19 meV per atom lower, and which the energy above the hull doesn't count. That form is antiferromagnetic, with moments of up to 1.93 μB within atomic spheres.", "Neighbours in that form: Ti has 6 V (3 at 2.73 and 3 at 3.26 Å) and 8 Ti (3 at 2.82, 2 at 2.85 and 3 at 3.12 Å). V has 12 Ti (6 at 2.73 and 6 at 3.26 Å) and 2 V at 2.85 Å.", "The other values and the later notes are of the crystal, and not of that form.", "The magnetic order is undecided, since the lowest states are too close to rank with confidence."]}, "run_times": {"relaxation_and_ground_state": ["The learned potential PET-OMat, first guess at the structure, which DFT may not use (3 atoms): 7 s on 4 vCPUs (AMD EPYC).", "r²SCAN single point, 30 runs: from 5 s (3 atoms, 1,050 k-points, light settings) to 32 s (12 atoms, 243 k-points, spin-polarised, light settings) on 4 vCPUs (Intel Xeon), summing to 6.1 min.", "r²SCAN single point, 18 runs (spin-polarised): from 4 s (6 atoms, 576 k-points, light settings) to 37 s (12 atoms, 480 k-points) on 16 vCPUs, summing to 4.2 min.", "r²SCAN relaxation, 6 runs (3 atoms, spin-polarised): from 12 s (360 k-points, 5 steps) to 27 s (975 k-points, 6 steps) on 4 vCPUs (Intel Xeon), summing to 2.0 min.", "r²SCAN relaxation, 16 runs (spin-polarised): from 6 s (6 atoms, 525 k-points, 4 steps) to 67 s (3 atoms, 5,376 k-points, 16 steps) on 16 vCPUs, summing to 6.8 min.", "r²SCAN single point with band energies (12 atoms, 480 k-points, bands at 324 k-points, spin-polarised): 39 s on 16 vCPUs (Intel Xeon).", "Together these used 3.7 vCPU-hours."]}}